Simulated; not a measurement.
{"formula": "ScNbSb", "space_group": "I4/mmm", "property": "optical response and colour of a metal", "method": {"name": "r²SCAN", "program": "dft", "known_error": "In our tests on 21 metals, its reflectance near 633 nm missed the measured one by 4 percentage points in the median, but by 19 to 28 in copper, TiN and AuAl₂, and in an earlier test by 38 in VN."}, "notes": ["The spectrum is that of independent particles, without local fields or spin–orbit coupling. The free electrons' damping isn't calculated, but taken as 0.1 eV. The transitions between bands are smeared by 0.1 eV, and their lifetimes, which would smooth peaks and dips, are left out.", "A reflectance is a flat surface's at normal incidence, and the colour is that of its mirror reflection in daylight. They and ε are means over polarisations. The film is free-standing and has that mean ε, and the sunlight is AM1.5G. The sphere is far smaller than the wavelength, and a value for a range is a mean over photon energy. The dip is the lowest clear local minimum from 390 to 750 nm, and its place is only rough.", "The lowest plasmon is taken as the first energy at which ε₁ rises through zero with an ε₂ under 2, or under 5 if that zero is sharp. The strongest peak of energy loss can lie far higher. Over 8 eV ε₁ often grazes zero, so the plasmon can be many eV wide, and another zero could have counted. Its energy hasn't been tested against measurement."], "structure": {"cell": {"a": 4.083, "c": 15.259}, "sites": [["Sc", "4e", 0, 0, 0.1682], ["Nb", "4c", 0, 0.5, 0], ["Sb", "4e", 0, 0, 0.3611]], "relaxed_in": "r²SCAN", "starting_structure": "a calculated one, made by putting other elements into a structure from the Materials Project or the Crystallography Open Database and relaxing it with the learned potential PET-OMat"}, "values": {"unscreened_plasma_energy_of_free_electrons_eV": 3.48, "least_unscreened_plasma_energy_over_polarisations_eV": 3.25, "polarisation_of_plasmon_and_onset": "none, as they are those of the mean ε", "lowest_plasmon_eV": 17.45, "interband_onset_eV": null, "reflectance_percent": {"450 nm": 43, "550 nm": 53, "633 nm": 56, "650 nm": 57}, "permittivity_at_633_nm": {"ε1": -2.5, "ε2": 21}, "dip_in_reflectance": {"wavelength_nm": 400, "reflectance_percent": 36}, "interband_ε2": {"0.5 eV": 65, "0.75 eV": 42, "1 eV": 22, "1.25 eV": 23, "1.5 eV": 23, "2 eV": 20, "3 eV": 9.6, "5 eV": 8.7}, "plasmonic_quality_−ε1/ε2_at_633_nm": 0.12, "colour_CIELAB": {"L*": 78, "a*": 1, "b*": 10, "C*": 10}, "sunlight_absorbed_by_an_opaque_piece_percent": 46, "daylight_through_a_10_nm_film_percent": 29, "width_of_hyperbolic_range_eV": 0.0, "absorption_of_a_small_sphere_in_water_um2_per_um3": {"400 to 700 nm": 18, "700 to 1350 nm": 5.5}, "mean_interband_ε2_from_800_to_2500_nm": 32}, "ground_state": {"method": "r²SCAN", "program": "dft", "energy_above_hull_meV_per_atom": 34, "magnetic_order": "none"}, "notes_on_the_results": {"notes": ["The free electrons' plasma energy is 3.48 eV (3.6 across c and 3.3 along c). The mean ε₁ first rises through zero at 1.09 eV, but with an ε₂ of 22 that is too damped to count as a plasmon. The lowest zero that is sharp, or has little loss, is the plasmon at 17.45 eV. By axis, the lowest plasmons are: none under 8 eV (a zero at 1.15 eV is too damped) across c and 6.03 eV (a zero at 0.87 eV is too damped) along c.", "Up to 8 eV, the mean ε₂ of the transitions between bands has local peaks of 14 at 3.6 eV and 9.6 at 7.0 eV. It is already over 1 at 0.3 eV, the lowest energy that is looked at, so no onset is given. A clear window, in which it stays under 1 just above the plasmon, is looked for only where the plasmon lies under 5 eV.", "At 633 nm, by axis, ε is −4.4 + 24i across c and 1.3 + 16i along c. Depending on the polarisation, it reflects 60% across c and 49% along c, a contrast of 11 points.", "Between 0.5 and 5 eV, a small sphere of it in water absorbs with its most prominent peak at 2.98 eV, where its cross-section for each volume is 25 μm² per μm³ and ε is 1.3 + 10i for the polarisation that absorbs most. By 5 eV that cross-section has risen further, to 50. The sphere's plasmon needs ε₁ near −3.5 and a small ε₂.", "From 6.04 eV to 7.04 eV, ε₁ is negative for one polarisation and positive for another, and that is the widest of several such stretches. But to count as hyperbolic it has to be larger in size than ε₂ in both, and no such range is 0.05 eV wide. Within that stretch it comes nearest at 6.71 eV, where ε is −3.0 + 7.2i across c and 3.7 + 8.8i along c."]}, "run_times": {"this_property": ["r²SCAN single point with independent-particle optics (6 atoms, 512 k-points, 97 bands, k·p interpolation between the k-points): 73 s on 4 vCPUs (AMD EPYC)."]}}